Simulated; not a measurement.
{"title": "The resistivity that dilute Cu adds to Mo", "method": "Plane-wave PAW DFT in our DFT code, at 570 eV with a Fermi–Dirac smearing of 0.1 eV. In a small cell of 64 sites, r²SCAN relaxed each defect from one or more shaken starts with no symmetry, and the lowest end was searched for lower electronic and magnetic states in each functional but LAK, which is run without spin, and only where r²SCAN finds no moment. A moment that gains under 0.01 eV is dropped. That form, and up to two within 0.2 eV of it, were then relaxed with their symmetry held in a large cell of 216 sites at the crystal's own lattice, which chose between them. The resistivity is that of a lone defect in the infinite metal, to all orders in the large cell's self-consistent potential (on 4×4×4 k-points), and is averaged over its equivalent sites and orientations. One at.% is one defect for each 100 of the crystal's atoms. PBEsol, RPBE and LAK take the same structure, scaled to their own volume of the crystal. It's the cold, dilute limit, with no phonons, clusters or Kondo effect, and with no spin–orbit coupling unless that is named.", "our tests": "In our r²SCAN tests on about ten symmetric defects in six good metals, a denser mesh or a smearing of 0.04 eV changed the resistivity by at most 2%, and a cell of half the size by at most 4% (or 5% for one very weak scatterer). On 28 impurities' places, about twice as many fresh starts of the same kinds found nothing lower by more than about 0.01 eV, but other kinds of start often did. The functionals' spread is no bound on the error. Where H, B, C, N, O, F, P, S, Cl or Ar stands for a host atom, it was also searched from farther off that site. That found a lower form or pair at about one site in five, as their records say. Other guests had that search only in a few roomy hosts. About 600 of the searched sites also had a wider search in VASP, which led to a still lower form or pair at about 4% of them, so some of the rest probably have one too.", "lab check": "This method passed its lab check on elemental metals. The main method differed from the measured residual resistivities of 67 solutes and vacancies, in 12 elemental metals, by 30% on average, where our limit for passing is 35%. The 6 vacancies were off by a factor of 1.6 on average (5 too high), and the 12 solutes in cobalt by a factor of 1.6 on average (11 too low). The worst was a magnetic solute, too low by a factor of 4.9 in r²SCAN, but within a quarter in three other functionals. The main method differed from 6 less certain values, among them Ru's only two, by a factor of 2.3 on average. We found no measurement for Rh, Ir or a compound.", "host": {"formula": "Mo", "structure": "bcc", "space group": "Im-3m (229)", "a, b and c in r²SCAN, Å": [3.151, 3.151, 3.151]}, "defects": [{"defect": "Cu on the Mo site", "the added resistivity in the dilute limit, in µΩ·cm per at.%, as a mean over directions": {"r²SCAN": 5.54, "PBEsol": 5.4, "RPBE": 5.48, "LAK": 5.78}, "the methods' range, as % of their mean": 7, "that resistivity from the small cell, in r²SCAN": {"relaxed": 5.5, "with the host's atoms left on their sites": 5.43}, "the relaxed defect, in r²SCAN": {"nearest atoms' distances from it, Å (and those of their sites in the perfect crystal)": ["8 Mo at 2.75 (2.73)", "6 Mo at 3.10 (3.15)"], "largest move of a host atom, Å": 0.06, "swelling of the crystal at a fixed number of sites, Å³, from the stress": -3.3, "Bader charge, e": -0.35}, "search": {"starts": 1}}], "series": ["The resistivity of Cu in place of an atom in conductors for wiring", "The resistivity of foreign atoms on the Mo site of Mo"], "structures, in r²SCAN": {"crystal": {"primitive vectors, Å": [[-1.5755, 1.5755, 1.5755], [1.5755, -1.5755, 1.5755], [1.5755, 1.5755, -1.5755]], "atoms, Å": ["Mo 0 0 0"], "supercell, in primitive vectors": [[6, 0, 0], [0, 6, 0], [0, 0, 6]]}, "Cu on the Mo site": {"place in the crystal, Å": [0.0, 0.0, 0.0], "nearest atoms, from there": ["Cu 0 0 0", "Mo 1.586 1.586 -1.586", "Mo -1.586 -1.586 1.586", "Mo 1.586 -1.586 1.586", "Mo -1.586 1.586 -1.586", "Mo -1.586 1.586 1.586", "Mo 1.586 1.586 1.586", "Mo 1.586 -1.586 -1.586", "Mo -1.586 -1.586 -1.586", "Mo 3.096 0 0", "Mo -3.096 0 0", "Mo 0 3.096 0", "Mo 0 0 3.096", "Mo 0 -3.096 0", "Mo 0 0 -3.096", "Mo 0 -3.151 3.151", "Mo 0 3.151 -3.151", "Mo -3.151 0 3.151", "Mo 3.151 3.151 0", "Mo 3.151 0 3.151", "Mo -3.151 3.151 0", "Mo 0 3.151 3.151", "Mo 0 -3.151 -3.151", "Mo 3.151 0 -3.151", "Mo 3.151 -3.151 0", "Mo -3.151 0 -3.151", "Mo -3.151 -3.151 0"]}}, "run_times": ["r²SCAN relaxation of the perfect crystal in our DFT code (1 atoms): 5 s on 8 vCPUs (AMD EPYC).", "r²SCAN relaxations from several starts, without symmetry, in our DFT code (64 atoms): 868 s on 16 vCPUs (AMD EPYC).", "r²SCAN search for lower electronic states in our DFT code (64 atoms): 767 s on 16 vCPUs (AMD EPYC).", "PBEsol stresses of the perfect crystal, for its volume, in our DFT code (1 atoms): 10 s on 8 vCPUs (AMD EPYC).", "PBEsol search for lower electronic states in our DFT code (64 atoms): 166 s on 16 vCPUs (AMD EPYC).", "RPBE stresses of the perfect crystal, for its volume, in our DFT code (1 atoms): 6 s on 8 vCPUs (AMD EPYC).", "RPBE search for lower electronic states in our DFT code (64 atoms): 190 s on 16 vCPUs (AMD EPYC).", "r²SCAN relaxation in our DFT code (216 atoms): 217 s on 16 vCPUs (AMD EPYC).", "r²SCAN residual resistivity in our DFT code, 3 runs (64 to 216 atoms): 61 to 559 s each on 16 vCPUs (AMD EPYC).", "PBEsol residual resistivity in our DFT code (216 atoms): 462 s on 16 vCPUs (AMD EPYC).", "RPBE residual resistivity in our DFT code (216 atoms): 459 s on 16 vCPUs (AMD EPYC).", "LAK stresses of the perfect crystal, for its volume, in our DFT code (1 atoms): 7 s on 8 vCPUs (AMD EPYC).", "LAK residual resistivity in our DFT code, in which at least one calculation stopped for want of memory: 494 s on 16 vCPUs (AMD EPYC).", "LAK residual resistivity in our DFT code (216 atoms): 31 s on one H200.", "r²SCAN single point on the perfect supercell in our DFT code, 2 runs (64 to 216 atoms): 11 to 58 s each on 16 vCPUs (AMD EPYC).", "PBEsol single point on the perfect supercell in our DFT code (216 atoms): 51 s on 16 vCPUs (AMD EPYC).", "RPBE single point on the perfect supercell in our DFT code (216 atoms): 58 s on 16 vCPUs (AMD EPYC).", "r²SCAN stresses of the perfect crystal, for its volume, in our DFT code (1 atoms): 6 s on 8 vCPUs (AMD EPYC)."]}